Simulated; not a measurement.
{"formula": "LiSr3As2H", "space_group": "Pnma", "property": "effective masses", "method": {"name": "r²SCAN without spin–orbit coupling or phonons, as the bare bands' conductivity masses, averaged over each edge's carriers at 300 K", "program": "The DFT code and BoltzTraP2 26.3.1", "known_error": "In our tests against HSE06 with spin–orbit coupling, r²SCAN's mean masses were 8% off for the electrons of 12 semiconductors and 13% off for the holes of nine, which were mostly too light."}, "notes": ["A carrier's mass is the harmonic mean over directions.", "The distance to the next band is the least at one k-point, among the states within 0.1 eV of the edge.", "Coordinates of k are in the reciprocal axes of the conventional cell.", "The remaining notes are on the crystal's structure and ground state.", "The gap in r²SCAN is typically 20 to 30% too narrow, by our tests."], "caution": "Some of these results are doubtful; see the notes after them.", "structure": {"cell": {"a": 12.055, "b": 4.473, "c": 12.619}, "sites": [["Li", "4c", 0.1349, 0.25, 0.1431], ["Sr", "4c", 0.0624, 0.25, 0.3787], ["Sr", "4c", 0.2055, 0.25, 0.702], ["Sr", "4c", 0.3687, 0.25, 0.4399], ["As", "4c", 0.3127, 0.25, 0.0153], ["As", "4c", 0.4751, 0.25, 0.6759], ["H", "4c", 0.2385, 0.25, 0.2763]], "relaxed_in": "r²SCAN", "starting_structure": "a calculated one from the Materials Project"}, "values": {"electron_mass_mₑ": 0.99, "electron_masses_by_direction_mₑ": {"along a": 0.64, "along b": 0.95, "along c": 2.4}, "electron_density_of_states_mass_mₑ": 2.1, "effective_density_of_conduction_states_at_300_K_per_cm3": 7.7e+19, "conduction_bottom_at": "zone-boundary point k = (0, 0.5, 0.5)", "distance_to_the_next_conduction_band_eV": 0.0, "hole_mass_mₑ": 0.84, "hole_masses_by_direction_mₑ": {"along b": 0.29, "along a": 11, "along c": 13}, "hole_density_of_states_mass_mₑ": 3.3, "effective_density_of_valence_states_at_300_K_per_cm3": 1.5e+20, "valence_top_at": "near k = (0.31, 0, 0)", "distance_to_the_next_valence_band_eV": 0.0}, "ground_state": {"method": "r²SCAN", "program": "dft", "energy_above_hull_meV_per_atom": 0, "magnetic_order": "none"}, "notes_on_the_results": {"notes": ["Two bands meet at the conduction bottom, to within 5 meV.", "HSE06 puts the valence top at Γ, so the holes' masses may differ from these."]}, "run_times": {"this_property": ["r²SCAN single point with band energies, 6 runs (28 atoms, 12 k-points): from 17 s (bands at 24 k-points) to 1.7 min (bands at 251 k-points) on 16 vCPUs (AMD EPYC), summing to 6.8 min.", "r²SCAN single point with band energies (28 atoms, 12 k-points, bands at 2 k-points): 20 s on 4 vCPUs (AMD EPYC).", "BoltzTraP2, band interpolation and Boltzmann transport (28 atoms, 14 bands, 636 irreducible k-points): 10 s on 4 vCPUs (Intel Xeon).", "Together these used 1.9 vCPU-hours."]}}